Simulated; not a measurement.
{"formula": "TlCuCrCl6", "space_group": "C2", "property": "effective masses", "method": {"name": "r²SCAN+U+rVV10 without spin–orbit coupling or phonons, as the bare bands' conductivity masses, averaged over each edge's carriers at 300 K", "program": "The DFT code and BoltzTraP2 26.3.1"}, "notes": ["A carrier's mass is the harmonic mean over directions.", "The distance to the next band is the least at one k-point, among the states within 0.1 eV of the edge.", "The moments are held in their order, which a real crystal may have lost at 300 K. Another order, even of nearly the same energy, can halve or double a heavy mass.", "Values are capped at 50 mₑ. A heavier mass is only rough, and the interpolation's noise can make it far too light.", "These masses can depend strongly on the U, and with the same U two codes differed by a quarter in one of our tests. Real carriers in such a crystal may hop as small polarons, which are left out.", "The remaining notes are on the crystal's structure and ground state.", "r²SCAN binds monovalent Cu in halides too weakly against divalent Cu and the metal, by 0.3 to 0.5 eV for each Cu atom in our tests against measurement. So it makes the real CuCl, CuBr and CuI unstable, and halides with less Cu too stable.", "r²SCAN+U+rVV10 can choose the wrong magnetic order, or give one to a crystal that really has none."], "caution": "Some of these results are doubtful; see the notes after them.", "values": {"electron_mass_mₑ": 26, "electron_masses_by_direction_mₑ": {"along b": 14, "at 2° from c": 36, "at 2° from the normal to the bc plane": "over 50"}, "electron_density_of_states_mass_mₑ": 17, "effective_density_of_conduction_states_at_300_K_per_cm3": 1.8e+21, "distance_to_the_next_conduction_band_of_its_spin_eV": 1.23, "hole_mass_mₑ": 2.3, "hole_masses_by_direction_mₑ": {"at 12° from [10−1]": 1.4, "along b": 2.3, "at 17° from [101]": 8.2}, "hole_density_of_states_mass_mₑ": 2.5, "effective_density_of_valence_states_at_300_K_per_cm3": 1e+20, "distance_to_the_next_valence_band_of_its_spin_eV": 0.24}, "structure": {"cell": {"a": 6.417, "b": 10.386, "c": 6.961, "beta": 92.99}, "sites": [["Tl", "2a", 0, 0, 0], ["Cu", "2b", 0, 0.3196, 0.5], ["Cr", "2b", 0, 0.6567, 0.5], ["Cl", "4c", 0.1252, 0.4831, 0.6977], ["Cl", "4c", 0.1613, 0.8003, 0.7147], ["Cl", "4c", 0.1912, 0.1656, 0.6723]], "relaxed_in": "r²SCAN+U+rVV10 (U = 1 eV on Cr)", "starting_structure": "a calculated one from the Alexandria database"}, "ground_state": {"method": "r²SCAN+U+rVV10", "program": "dft", "energy_above_hull_meV_per_atom": 54, "magnetic_order": "antiferromagnetic"}, "notes_on_the_results": {"notes": ["Electrons: 13.9 mₑ along b, 35.6 at 2° from c and 69 at 2° from the normal to the bc plane, with a harmonic mean of 26.1. Their density-of-states mass, with all bands and valleys, is 17.3 mₑ. At the edge's own wavevector, the next band of its spin lies 1.33 eV higher. Among the states within 0.1 eV of the edge, that vertical distance falls to about 1.23 eV.", "The gap of these bands, 0.77 eV, is well under HSE06's, 2.27, but HSE06 can overstate the gaps of such compounds, so either may be the nearer.", "The magnetic cell is twice as large as the crystal's primitive cell. That folds the bands, so the next band can be the same one, brought from another wavevector.", "The remaining notes are on the crystal's structure and ground state.", "The crystal's relaxation began in space group P312 with 9 atoms in the primitive cell, and didn't keep that symmetry.", "The crystal has moments on Cu, which has no U, and in our tests on such compounds the gap in r²SCAN+U+rVV10 was typically a third of HSE06's."], "on_the_method": {"known_error": "We have no test on magnets or on bands as narrow as its electrons', whose masses depend strongly on the functional and the U, and whose real carriers often hop as small polarons."}}, "run_times": {"this_property": ["r²SCAN+U+rVV10 single point with band energies, 6 runs (18 atoms, 96 k-points, spin-polarised): from 15 s (bands at 1 k-point) to 5.3 min (bands at 320 k-points) on 16 vCPUs, summing to 16 min.", "BoltzTraP2, band interpolation and Boltzmann transport (18 atoms, 8 bands, 337 irreducible k-points): 6 s on 4 vCPUs (AMD EPYC).", "Together these used 4.2 vCPU-hours."]}}